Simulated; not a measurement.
{"formula": "Na4CdU3N8", "space_group": "R-3m", "property": "point defect", "of": {"defect": "U vacancy"}, "method": {"name": "r²SCAN supercell at one k-point, searched from several starting structures in PBEsol, corrected for its size, and set against HSE06's band edges", "program": "VASP 6.6.1, with our DFT code for the band edges and the permittivity, and pydefect 0.10.1 for the correction"}, "notes": ["Charges from +4 to −6 were calculated, in a supercell of 64 atoms whose images lie 9.7 Å apart. There, at one mean-value k-point, away from Γ, VASP relaxed 83 defect structures with PBEsol, and then, with r²SCAN, the best at each charge that the defect held. A relaxation stops, often at its first step in the second functional, once it is predicted to gain under 4 meV more in the first or 8 meV in the second, and that gain is counted. One that runs out of steps may have up to 50 meV left. The size correction (after Kumagai and Oba) uses a static permittivity of 9 to 30 by axis.", "The remaining notes are on the crystal's structure and ground state.", "One of its competing phases is an azide, and r²SCAN makes azides too stable beside N₂. So an azide can seem stable though the real one would release energy by giving off N₂.", "In our tests against measurement, r²SCAN bound U₂N₃ too strongly, by 0.12 to 0.15 eV per atom, though it had UN's formation energy right.", "With spin–orbit coupling a gap in r²SCAN is usually too narrow, so it needn't be nearer the real one than the gap without."], "caution": "Some of these results are doubtful; see the notes after them.", "values": {"host_band_gap_eV": 2.27, "stable_charges": null, "transition_levels": [{"charges": "-5/-6", "above_valence_band_eV": null, "below_conduction_band_eV": null}], "formation_energy_with_fermi_level_at_valence_band_top_eV": {"+2": 1.44, "0": 3.52, "-2": 6.75, "-5": null, "-6": 13.89}, "formation_energy_with_fermi_level_in_mid_gap_eV": null, "growth_for_these_energies": {"chemical_potentials_from_elements_at_0_K_eV": {"U": -4.65}, "in_equilibrium_with": ["the phases into which the crystal would decompose, in its place", "solid NaCd₂ (structure by analogy)", "solid Na₂Cd₁₁ from the Materials Project", "solid NaN₃ from the Materials Project", "solid NaUN₂ from Alexandria"]}}, "structure": {"cell": {"a": 6.901, "c": 16.82}, "sites": [["Na", "3a", 0, 0, 0], ["Na", "9e", 0.5, 0, 0], ["Cd", "3b", 0, 0, 0.5], ["U", "9d", 0.5, 0, 0.5], ["N", "6c", 0, 0, 0.23], ["N", "18h", 0.1482, 0.8518, 0.1037]], "relaxed_in": "r²SCAN", "starting_structure": "a calculated one from the Alexandria database"}, "ground_state": {"method": "r²SCAN", "program": "our DFT code", "energy_above_hull_meV_per_atom": 27, "magnetic_order": "none"}, "notes_on_the_results": {"notes": ["Aligned by the mean electrostatic potential, HSE06's valence-band top lies 0.42 eV below r²SCAN's, and its conduction-band bottom 0.75 eV above r²SCAN's, whose gap is 1.10 eV with the supercell's settings. These values leave out spin–orbit coupling, which narrows the ground state's gap by 0.21 eV. Unless it is said below, a deep level stays put while those edges move, so its depth changes by that edge's shift.", "The level (−5/−6) isn't settled: at a charge of −5, the search for a trapped hole found only one that has at most a quarter of its orbital on any one atom, and whose depth this method can't give. Whatever that state's energy, the charges −4 and −6 cross 1.40 eV above the valence-band top and 0.87 eV below the conduction-band bottom.", "At a charge of −6, its 6 nearest N (at first 2.17 to 2.26 Å away) move about 0.4 Å outwards. At a charge of −2, one N atom nearby moves 1.9 Å, and then has 1 N at 1.19 Å. At a charge of 0, one N atom nearby moves 3.1 Å, into the empty site, and then has 1 N at 1.14 Å. At a charge of +2, one N atom nearby moves 3.3 Å, into the empty site, and then has 2 N at 1.18 Å.", "By these energies the crystal can't form from N₂ at 1000 K and 1 bar (−1.03 eV for N), so, of the growths that its competing phases allow, the one that needs the least of that gas is taken, whether or not it is the best. These energies put the crystal 27 meV per atom above its competing phases of other formulas, which is within the functional's error, so it is taken as level with them, which narrows the chemical potentials' range or fixes them.", "The following capture's numbers are only for information, and aren't settled, since the energy of one of its two charges isn't. At a charge of −2 the defect can capture a hole from the valence-band top, which frees 1.50 eV. The atoms then move, by 3.8 amu^½ Å in mass-weighted distance, and give 0.43 eV to phonons, so the emission peaks at 1.07 eV. Of that relaxation, 0.16 eV is the correction for the cell's size, mostly for the ions' polarisation beyond it. The motion and its forces are only those within the cell. By the forces that set off that motion, the phonons' mean energy is 67 meV, and so the Huang–Rhys factor is 6.4. That makes the band 0.40 eV wide at half its height in the cold, and 0.43 eV at 300 K. The two states' parabolas cross 0.66 eV up, which is the classical barrier to capture without light. Any error in HSE06's gap passes into these energies. This capture is at the level (−1/−2), 1.50 eV above the valence-band top and 0.77 eV below the conduction-band bottom. That isn't among the levels above, since the state at a charge of −1 misses being stable by 0.12 eV where it comes nearest. In that state, with one unpaired electron and 67% of the atoms' spin on two N and one U, one N atom nearby moves 1.8 Å, and then has 1 N at 1.18 Å.", "At a charge of −4 or above, the vacancy's holes can bond the anions around it in many ways. So further starting structures brought those anions together, or moved one towards the empty site. The most promising new structures, if any, were also relaxed in r²SCAN, and count where it finds them clearly lower. A still lower one isn't ruled out. Much of the conduction-band bottom lies on U, whose 5f levels r²SCAN misplaces, so the defect's levels are less sure than usual. At a charge of −6 the correction for the cell's size is 5.5 eV. It takes the charge as a point, and hasn't been tested here at so high a charge, so what rests on that state is less sure than usual.", "These further numbers aren't settled. A state at a charge of −5 isn't counted, since a carrier might trap itself more deeply. If it is counted, then by r²SCAN's own states, at +4, +3, +2, +1, 0, −1, −2, −3, −4, −5 and −6, the metastable (−5/−6) lies 0.83 eV below the conduction-band bottom, and (−2/−6) lies 0.49 eV below the conduction-band bottom. At a charge of −5 the search for a trapped hole found one that is bound by 1.43 eV, but only 14% of it lies on its leading atom. The distortion that traps the hole costs 0.37 eV, so that its light would peak at 0.47 eV.", "With the Fermi level at the conduction-band bottom, Cd on U's site and a distant vacancy of Cd together cost 1.6 eV less, so there this vacancy may turn into such a pair. Whether a charge more positive than −5 is stable isn't known, since that turns on an energy that this method can't give.", "These numbers aren't settled, and are only for information. The charges that came out stable are +2, 0, −2 and −6. With the Fermi level at the valence-band top, the formation energy came out at 2.30 eV at a charge of +4, 1.77 eV at +3, 3.23 eV at +1, 5.25 eV at −1, 8.71 eV at −3, 11.08 eV at −4 and 13.64 eV or less at −5. A bound isn't a run's energy, but that of the next charge with a weakly bound carrier added. Counted from the valence-band top, the runs put the level (+2/0) at 1.04 eV, the level (0/−2) at 1.61 eV and the level (−2/−6) at 1.78 eV. In mid-gap the formation energy came out at 3.52 eV.", "The size correction reaches 5.5 eV, so the energy at a charge of −6 is less sure. Only the nearest neighbours are listed, so longer bonds may be left out.", "The remaining notes are on the crystal's structure and ground state.", "At its size, the gap in r²SCAN is typically 20 to 40% too narrow, by our tests, and can be under half the real one."], "on_the_method": {"known_error": "This sort of defect wasn't checked systematically, but donors' levels deeper than 0.1 eV were 0.4 eV from measured ones on average, and anion vacancies' 0.6 eV; formation energies were 0.5 eV off for Schottky and Frenkel pairs, nearly all in halides, and a like calculation of neutral oxygen vacancies was 0.8 eV off."}}, "run_times": {"this_property": ["Our DFT code, r²SCAN single point (16 atoms, 50 k-points): 9 s on 4 vCPUs (Intel Xeon).", "Our DFT code, HSE06 single point (16 atoms, 4×4×4 k-mesh): 36 s on 16 vCPUs (Intel Xeon).", "Our DFT code, r²SCAN single point with band energies (16 atoms, 108 k-points, bands at 4 k-points): 18 s on 4 vCPUs (Intel Xeon).", "Our DFT code, r²SCAN DFPT Γ-point phonons, permittivity and Born charges with their ground state (16 atoms, 98 k-points, 256-point k-mesh for the field's response in a reduced basis): 19 min on 16 vCPUs (Intel Xeon).", "pydefect, finite-size charge corrections, 99 runs: 2 to 8 s each on 4 vCPUs, summing to 4.5 min.", "Its runs, timed or not, include those on the perfect crystal, and any on an element, but not those behind its hull of competing phases."]}}